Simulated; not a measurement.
{"formula": "MgNi6Si4", "space_group": "P-6m2", "property": "orbital make-up of the electronic states", "method": {"name": "r²SCAN, with Löwdin's projections of the states", "program": "our DFT code", "known_error": "In our tests on 61 crystals, our DFT code and VASP agreed within 0.05 eV on a centre and 1 point on a share nine times in ten, but another choice of orbitals often changes a share by 10 to 60% of itself, and typically moves a centre by 0.1 eV, or by 0.3 for an early metal's d and 0.7 for a metal's p."}, "notes": ["Our DFT code projects the states on free atoms' orbitals, made orthogonal by Löwdin's method, and our own script averages over energy, so counts and shares are approximate.", "A shell's centre is the mean energy of the middle 80% of its filled states, over all its element's atoms, and its marks are the means around their 10% and 90% points. Its count includes its share of the bonds, so a formally empty shell has one too.", "Energies are from the Fermi level, and states are counted down to −12 eV, or −17 for Si 3p. A shell may have gaps between its marks, so its centre is a mean and needn't be a level. Weight in a distant band can pull a mark far out, and the centre too.", "Densities of states are of both spins, and are converged to about 5%, except beside narrow peaks and in dips. Those at the Fermi level are averaged over about 0.1 eV, so beside a steep edge they take in its tail.", "The rest of the states lies in shells that aren't named, such as most elements' outer s, or in no orbital, as between the atoms. Most metals' empty p shells aren't projected on, so their neighbours' counts and shares take in part of that weight."], "structure": {"cell": {"a": 6.597, "c": 3.512}, "sites": [["Mg", "1a", 0, 0, 0], ["Ni", "3j", 0.5349, 0.4651, 0], ["Ni", "3k", 0.202, 0.798, 0.5], ["Si", "1c", "1/3", "2/3", 0], ["Si", "3k", 0.8095, 0.1905, 0.5]], "relaxed_in": "r²SCAN", "starting_structure": "a calculated one from the Alexandria database"}, "values": {"filled_shells": {"Ni 3d": {"electrons_per_atom": 8.9, "centre_eV": -2.78, "lower_mark_eV": -4.7, "upper_mark_eV": -1.5}, "Si 3p": {"electrons_per_atom": 3.2, "centre_eV": -4.66, "lower_mark_eV": -7.9, "upper_mark_eV": -1.4}}, "states_at_the_fermi_level_per_eV_per_atom": 0.32, "mean_states_per_eV_per_atom_in_ranges_from_the_fermi_level": {"−1.5 to 0 eV": 0.43, "−0.3 to 0 eV": 0.3, "0 to 0.3 eV": 0.43, "0 to 1.5 eV": 0.36}, "shares_at_the_fermi_level_percent": {"Ni 3d": 53, "Si 3p": 31, "the rest": 16}, "states_at_the_fermi_level_per_eV_per_atom_of_its_element": {"Ni 3d": 0.31, "Si 3p": 0.28}}, "ground_state": {"method": "r²SCAN", "program": "our DFT code", "energy_above_hull_meV_per_atom": 24, "magnetic_order": "none"}, "notes_on_the_results": {"notes": ["Within 1.5 eV of the Fermi level the density of states, per eV and atom and averaged over about 0.1 eV, is highest (0.81) at the lower end of that range. Within 1.5 eV of the Fermi level it is lowest (0.21) at +1.15 eV."]}, "run_times": {"this_property": ["Our DFT code, r²SCAN single point with density of states (11 atoms, 360 k-points, 2,736-point k-mesh for the density of states): 28 s on 16 vCPUs (AMD EPYC)."]}}